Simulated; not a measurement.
{"formula": "WOCl4", "space_group": "I4", "property": "the optical frequencies, with the atoms that move in each", "method": {"name": "lattice dynamics at Γ, starting from the crystal as relaxed in r²SCAN+D4", "program": "our DFT code", "run_in": "r²SCAN+D4", "as_run": ["Our DFT code calculated the vibrations at Γ from displacements in r²SCAN+D4, for the relaxed crystal."], "in_general": "The harmonic frequencies at the zone centre of the primitive cell are calculated in the ground state's own method and magnetic order, for a metal or an insulator. They leave out the longitudinal shift, anharmonicity and the rest of the zone, so they can't show that a crystal is stable. Against 15 or more crystals' measurements, r²SCAN's and HSE06's highest frequency was typically 2 or 3% off, more if soft. Our DFT code gives the force constants, or VASP the forces on displaced atoms, from which our own scripts take them. The scripts impose the crystal's symmetry and the acoustic sum rule, and find the modes."}, "notes": ["Our DFT code calculated the vibrations at Γ from displacements in r²SCAN+D4, for the relaxed crystal."], "structure": {"cell": {"a": 8.541, "c": 3.916}, "sites": [["W", "2a", 0, 0, 0], ["O", "2a", 0, 0, 0.4413], ["Cl", "8c", 0.0683, 0.7428, 0.9242]], "relaxed_in": "r²SCAN+D4", "starting_structure": "a measured one from the Crystallography Open Database"}, "values": {"lowest_optical_vibration_at_Γ_in_cm⁻¹": 76, "highest_vibration_at_Γ_without_the_longitudinal_shift_in_cm⁻¹": 827}, "notes_on_the_results": {"notes": ["Optical vibrations at Γ in cm⁻¹, each with the element that has the largest share of its kinetic energy: 76 (100% Cl), 110 (100% Cl), 129 (×2, 93% Cl), 143 (×2, 85% Cl), 167 (60% Cl), 218 (100% Cl), 326 (100% Cl), 336 (×2, 64% O), 363 (×2, 67% Cl), 397 (99% Cl), 827 (94% O). In a polar crystal these are the transverse frequencies.", "Each element's frequency in cm⁻¹, if one of its atoms moved in every primitive cell, all in step, with the other atoms held, as a root mean square over sites and directions: W 206, O 535 and Cl 227. That leaves out the forces between an atom and its own copies, the nearest 3.9 Å away, so an atom that moved alone could be far faster. The root mean square of all the frequencies at Γ, with the three acoustic ones as zero, is 299 cm⁻¹."]}, "run_times": {"this_calculation": ["Our DFT code, r²SCAN+D4 finite-difference Γ-point phonons with their ground state (6 atoms, 160 k-points): 24 s on 16 vCPUs (AMD EPYC)."]}}